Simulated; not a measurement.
{"series": "On GaF₃(01-12) at its fivefold site, SiCl₄ hands one Cl after another to one Ga atom", "what_changes": "the number that the atom has already", "about": "These values are gathered from the members' own records, and the series may have further members that aren't given here. A pair of members is compared in the methods that have both. The methods disagree on it if two put it in opposite orders, each by more than any stated margin, and it's otherwise too close to tell if one is within that margin. Signs are counted likewise. A percentage is null where the mean size is within the margin. Agreement between methods doesn't show that they're right.", "quantities": [{"quantity": "the adsorption energy, in eV", "methods_and_checks": ["A model of a step in thermal atomic layer etching. Materials and reagents are varied systematically, so this pair needn't be a known or workable etch. A star marks what is bound to the surface. Each gas is the one written molecule, though some would condense or form dimers, as those of Al and Ga do strongly. Plane-wave PAW DFT on slabs in the DFT code, with no zero-point terms. A learned potential proposed the structures, r²SCAN+rVV10 converged them, and any other method is a single point on those. This sort missed our check against the temperatures at which chlorosilanes begin to exchange Cl for F on fluoride powders, which tests only an order. Over 14 cases, the path's highest point over the free reagent in r²SCAN+rVV10 put 16 of 22 like pairs (73%) in the measured order, where the mark was 75% and chance gives 50%. No other reagent or sort of surface was tested. Si(CH₃)₄, which doesn't react, lay above SiCl₄ on 5 of the 5 fluorides that have both values, where the mark was 5 of 6. No single step's measured barrier was found. RPBE has no dispersion term, so can put a state that dispersion binds, as it does a large adsorbed molecule, far too high. The methods' agreement is therefore also counted without it. A search with twice the effort and another seed led DFT to a highest saddle or a product over 0.1 eV lower in 8 of 28 repeated cases (by up to 1.19 eV), and to another sort of outcome in 3. On bare oxides alone, it found a lower one in 4 of 7. "], "members": [{"member": "0", "note": "F* + SiCl₄ → Cl* + SiFCl₃.", "r²SCAN+rVV10": -0.74, "HSE06-D3(BJ)": -0.64, "rev-vdW-DF2": -0.54, "RPBE": 0.44, "ωB97M-V": -0.69}, {"member": "1", "note": "No reliable value was found."}, {"member": "2", "note": "F* + SiCl₄ → Cl* + SiFCl₃. Once the gas had left, the ligand moved to another atom. The forms with several ligands are from one search alone. Its starting surface may be metastable. Its own record lists a doubt.", "r²SCAN+rVV10": -0.75, "HSE06-D3(BJ)": -0.65, "rev-vdW-DF2": -0.55, "RPBE": 0.44, "ωB97M-V": -0.72}], "agreement": {"margin": 0.03, "all methods but RPBE": {"on_each_member's_sign": {"agree": 2, "disagree": 0}, "on_each_pair's_order": {"agree": 0, "disagree": 0, "too_close_to_tell": 1}}, "all methods": {"on_each_member's_sign": {"agree": 0, "disagree": 2}, "on_each_pair's_order": {"agree": 0, "disagree": 0, "too_close_to_tell": 1}}, "HSE06-D3(BJ) against r²SCAN+rVV10": {"on_each_member's_sign": {"agree": 2, "disagree": 0}, "on_each_pair's_order": {"agree": 0, "disagree": 0, "too_close_to_tell": 1}, "mean_difference": 0.1, "mean_absolute_difference_as_percent_of_the_mean_size": 13.4, "mean_absolute_difference_in_changes_between_members_as_percent_of_their_mean_size": null}, "rev-vdW-DF2 against r²SCAN+rVV10": {"on_each_member's_sign": {"agree": 2, "disagree": 0}, "on_each_pair's_order": {"agree": 0, "disagree": 0, "too_close_to_tell": 1}, "mean_difference": 0.2, "mean_absolute_difference_as_percent_of_the_mean_size": 26.8, "mean_absolute_difference_in_changes_between_members_as_percent_of_their_mean_size": null}, "ωB97M-V against r²SCAN+rVV10": {"on_each_member's_sign": {"agree": 2, "disagree": 0}, "on_each_pair's_order": {"agree": 0, "disagree": 0, "too_close_to_tell": 1}, "mean_difference": 0.04, "mean_absolute_difference_as_percent_of_the_mean_size": 5.4, "mean_absolute_difference_in_changes_between_members_as_percent_of_their_mean_size": null}, "RPBE against r²SCAN+rVV10": {"on_each_member's_sign": {"agree": 0, "disagree": 2}, "on_each_pair's_order": {"agree": 0, "disagree": 0, "too_close_to_tell": 1}, "mean_difference": 1.19, "mean_absolute_difference_as_percent_of_the_mean_size": 159.1, "mean_absolute_difference_in_changes_between_members_as_percent_of_their_mean_size": null}}}]}